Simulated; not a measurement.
{"series": "Ions by the loss of Cl from ZnCl2L (L neutral), in the gas", "what_changes": "the ligand L", "about": "These values are gathered from the members' own records, and the series may have further members that aren't given here. A pair of members is compared in the methods that have both. The methods disagree on it if two put it in opposite orders, each by more than any stated margin, and it's otherwise too close to tell if one is within that margin. Signs are counted likewise. A percentage is null where the mean size is within the margin. Agreement between methods doesn't show that they're right.", "quantities": [{"quantity": "the threshold at 0 K of dissociative attachment, with the electron on what is lost, in eV"}, {"quantity": "the threshold at 0 K of dissociative ionisation, in eV", "methods_and_checks": ["A threshold is the least energy that an electron has to bring for the parts at rest, with no barrier or resonance calculated, and a negative one means that the step gives out energy. Single points in PySCF, in a triple-zeta basis with diffuse functions (quadruple zeta for CCSD(T)), on ωB97X-D3(BJ) structures, with a shared spin–orbit shift and, unless the value is vertical, zero-point energy. A member may never have been made. Each ion has the lowest form that any start reached. Other isomers weren't searched for, and may lie lower. The check that follows covers only the members that are marked as within it. On 16 measured thresholds of dissociative ionisation (of halomethanes, three hydrides and three carbonyls), ωB97M-V is off by a mean of 0.25 eV (2.1%), which passes the limit of 3% that was set beforehand, as do its trends."], "members": [{"member": "e⁻ + ZnCl2(C2H4) → ZnCl(C2H4)⁺ + Cl + 2 e⁻ (L = C2H4, ethylene)", "ωB97M-V": 11.04, "PBE0-D3(BJ)": 11.0, "r²SCAN-D4": 11.09, "B2GP-PLYP-D3(BJ)": 10.98, "CCSD(T)": 11.06}, {"member": "e⁻ + ZnCl2(CO) → ZnCl(CO)⁺ (rearranged) + Cl + 2 e⁻ (L = CO, carbonyl)", "note": "ZnCl(CO)⁺ has 1 new Zn–C contact at a bonding distance (2.04 Å). So this value isn't comparable with an intact ion's.", "ωB97M-V": 11.62, "PBE0-D3(BJ)": 11.56, "r²SCAN-D4": 11.62, "B2GP-PLYP-D3(BJ)": 11.5, "CCSD(T)": 11.58}, {"member": "e⁻ + ZnCl2(PH3) → ZnCl(PH3)⁺ + Cl + 2 e⁻ (L = PH3, phosphine)", "ωB97M-V": 10.7, "PBE0-D3(BJ)": 10.66, "r²SCAN-D4": 10.75, "B2GP-PLYP-D3(BJ)": 10.6, "CCSD(T)": 10.7}, {"member": "e⁻ + ZnCl2(PMe3) → ZnCl(PMe3)⁺ + Cl + 2 e⁻ (L = PMe3, trimethylphosphine)", "ωB97M-V": 9.97, "PBE0-D3(BJ)": 9.9, "r²SCAN-D4": 9.98, "B2GP-PLYP-D3(BJ)": 9.89}, {"member": "e⁻ + ZnCl2(AsH3) → ZnCl(AsH3)⁺ + Cl + 2 e⁻ (L = AsH3, arsine)", "ωB97M-V": 10.76, "PBE0-D3(BJ)": 10.73, "r²SCAN-D4": 10.84, "B2GP-PLYP-D3(BJ)": 10.67, "CCSD(T)": 10.75}, {"member": "e⁻ + ZnCl2(NH3) → ZnCl(NH3)⁺ + Cl + 2 e⁻ (L = NH3, ammine)", "ωB97M-V": 10.74, "PBE0-D3(BJ)": 10.71, "r²SCAN-D4": 10.82, "B2GP-PLYP-D3(BJ)": 10.67, "CCSD(T)": 10.73}, {"member": "e⁻ + ZnCl2(NHMe2) → ZnCl(NHMe2)⁺ + Cl + 2 e⁻ (L = NHMe2, dimethylamine)", "ωB97M-V": 10.51, "PBE0-D3(BJ)": 10.47, "r²SCAN-D4": 10.56, "B2GP-PLYP-D3(BJ)": 10.42, "CCSD(T)": 10.49}, {"member": "e⁻ + ZnCl2(NMe3) → ZnCl(NMe3)⁺ + Cl + 2 e⁻ (L = NMe3, trimethylamine)", "ωB97M-V": 10.44, "PBE0-D3(BJ)": 10.38, "r²SCAN-D4": 10.47, "B2GP-PLYP-D3(BJ)": 10.34}, {"member": "e⁻ + ZnCl2(py) → ZnCl(py)⁺ + Cl + 2 e⁻ (L = py, pyridine)", "ωB97M-V": 10.35, "PBE0-D3(BJ)": 10.3, "r²SCAN-D4": 10.38, "B2GP-PLYP-D3(BJ)": 10.26}, {"member": "e⁻ + ZnCl2(NCMe) → ZnCl(NCMe)⁺ + Cl + 2 e⁻ (L = NCMe, acetonitrile)", "ωB97M-V": 10.38, "PBE0-D3(BJ)": 10.33, "r²SCAN-D4": 10.42, "B2GP-PLYP-D3(BJ)": 10.33, "CCSD(T)": 10.39}, {"member": "e⁻ + ZnCl2(OH2) → ZnCl(OH2)⁺ + Cl + 2 e⁻ (L = OH2, aqua)", "ωB97M-V": 11.29, "PBE0-D3(BJ)": 11.27, "r²SCAN-D4": 11.4, "B2GP-PLYP-D3(BJ)": 11.23, "CCSD(T)": 11.3}, {"member": "e⁻ + ZnCl2(OMe2) → ZnCl(OMe2)⁺ + Cl + 2 e⁻ (L = OMe2, dimethyl ether)", "ωB97M-V": 10.93, "PBE0-D3(BJ)": 10.91, "r²SCAN-D4": 11.0, "B2GP-PLYP-D3(BJ)": 10.84, "CCSD(T)": 10.91}, {"member": "e⁻ + ZnCl2(SMe2) → ZnCl(SMe2)⁺ + Cl + 2 e⁻ (L = SMe2, dimethyl sulfide)", "ωB97M-V": 10.56, "PBE0-D3(BJ)": 10.5, "r²SCAN-D4": 10.59, "B2GP-PLYP-D3(BJ)": 10.48, "CCSD(T)": 10.56}], "agreement": {"margin": 0.05, "all methods": {"on_each_member's_sign": {"agree": 13, "disagree": 0}, "on_each_pair's_order": {"agree": 72, "disagree": 0, "too_close_to_tell": 6}}, "PBE0-D3(BJ) against ωB97M-V": {"on_each_member's_sign": {"agree": 13, "disagree": 0}, "on_each_pair's_order": {"agree": 73, "disagree": 0, "too_close_to_tell": 5}, "mean_difference": -0.0438, "mean_absolute_difference_as_percent_of_the_mean_size": 0.4, "mean_absolute_difference_in_changes_between_members_as_percent_of_their_mean_size": 3.8}, "r²SCAN-D4 against ωB97M-V": {"on_each_member's_sign": {"agree": 13, "disagree": 0}, "on_each_pair's_order": {"agree": 73, "disagree": 0, "too_close_to_tell": 5}, "mean_difference": 0.0485, "mean_absolute_difference_as_percent_of_the_mean_size": 0.5, "mean_absolute_difference_in_changes_between_members_as_percent_of_their_mean_size": 7.1}, "B2GP-PLYP-D3(BJ) against ωB97M-V": {"on_each_member's_sign": {"agree": 13, "disagree": 0}, "on_each_pair's_order": {"agree": 73, "disagree": 0, "too_close_to_tell": 5}, "mean_difference": -0.0831, "mean_absolute_difference_as_percent_of_the_mean_size": 0.8, "mean_absolute_difference_in_changes_between_members_as_percent_of_their_mean_size": 4.5}, "CCSD(T) against ωB97M-V": {"on_each_member's_sign": {"agree": 10, "disagree": 0}, "on_each_pair's_order": {"agree": 41, "disagree": 0, "too_close_to_tell": 4}, "mean_difference": -0.006, "mean_absolute_difference_as_percent_of_the_mean_size": 0.1, "mean_absolute_difference_in_changes_between_members_as_percent_of_their_mean_size": 4.8}}}, {"quantity": "the threshold at 0 K of dissociative attachment, with the electron on what remains, in eV"}]}